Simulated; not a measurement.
{"formula": "Ba2LaRh4Sb3", "space_group": "P-4m2", "property": "magnetic moments under pressure", "method": {"name": "r²SCAN, from cells of slightly less and more volume with the shape and atoms relaxed, at 0 K", "program": "dft", "known_error": "In our tests of r²SCAN on three strongly magnetic metals, the net moment's fall with pressure was within 12% of the measured one in two of them, but three times too small in YFe₂, and in 29 crystals whose d ln m/d ln V was 1 or more, another meta-GGA found no magnetic order in half, and typically differed by a factor of two in the rest."}, "notes": ["The values leave out spin–orbit coupling.", "The remaining notes are on the crystal's structure and ground state.", "The magnetic orders were compared without spin–orbit coupling, which is strong on Rh, and can change which is lowest."], "caution": "Some of these results are doubtful; see the notes after them.", "structure": {"cell": {"a": 4.675, "c": 11.048}, "sites": [["Ba", "2g", 0, 0.5, 0.264], ["La", "1a", 0, 0, 0], ["Rh", "1c", 0.5, 0.5, 0.5], ["Rh", "1d", 0, 0, 0.5], ["Rh", "2g", 0, 0.5, 0.8621], ["Sb", "1b", 0.5, 0.5, 0], ["Sb", "2g", 0, 0.5, 0.6206]], "relaxed_in": "r²SCAN", "starting_structure": "a calculated one from the Alexandria database"}, "values": {"log_moment_slope_with_log_volume": 3.02, "hydrostatic_bulk_modulus_GPa": 87.0}, "ground_state": {"method": "r²SCAN", "program": "dft", "energy_above_hull_meV_per_atom": 54, "magnetic_order": "ferromagnetic", "kind_of_order_is_decided_in_this_method": false}, "notes_on_the_results": {"notes": ["With 2% less and more volume (steps of 0.02 in ln V), and the shape and atoms relaxed, in the same magnetic order, the pressure changes by +1.83 and −1.65 GPa, which is a bulk modulus of 87.0 GPa. Each 1% of volume changes a by 0.32% and c by 0.37%.", "The integral of the spin density's size, which is 0.09 μB per atom, changes by −5.77% when squeezed and by +6.30% when stretched, so d ln m/d ln V is 3.02. The net moment changes by −0.032 and +0.035 μB per formula unit.", "Its elastic constants didn't settle whether the structure is mechanically stable, and these results are for it with its symmetry kept.", "The remaining notes are on the crystal's structure and ground state.", "The magnetic order is undecided, since the lowest states are too close to rank with confidence. DFT often gives a metal weak moments that the real one lacks, so this one's may not be real."]}, "run_times": {"this_property": ["r²SCAN relaxation in a fixed cell, 5 runs (10 atoms, 384 k-points, spin-polarised): from 32 s (2 steps) to 67 s (4 steps) on 16 vCPUs, summing to 4.1 min."]}}